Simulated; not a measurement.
{"film": "amorphous In–Ga–Zn oxide (In:Ga:Zn = 1:3:2)", "defect": "an oxygen vacancy", "method": "Plane-wave PAW DFT in VASP 6.6.1, with the potentials In_d, Ga_d_GW, Zn, O and H, at 450 eV, in a periodic amorphous cell of about 72 metal atoms, made self-consistent at the one k-point (¼, ¼, ¼). Each run begins with a rough one in PBEsol, which in a charged cell gives a BRMIX warning, as it starts from neutral atoms. Every run is a single point at a structure that r²SCAN relaxed in our DFT code, in a cell that a learned potential had quenched. A defect's structure is a minimum from a search about one site. It needn't be the lowest there, nor its charge the stable one. The cell has one defect for about 100 O, and a uniform background cancels any charge. Its O are matched to the perfect film's by the least movement, which also names any vacant site, and a distance from the defect is from the nearest of that site and its H. r²SCAN and LAK are meta-GGAs, and HSE06 is a screened hybrid. A quadrupole coupling, as NMR sees it, is C_Q = eQV_zz/h, where V_zz is the largest principal value in size of the electric field gradient at the nucleus, with the atoms at rest and no spin. η is that tensor's asymmetry, from 0 to 1, and near 1 the sign of C_Q means little. Q is 2.85783 for ²H, −25.58 for ¹⁷O, 772 for ¹¹⁵In, 107 for ⁷¹Ga and 122 for ⁶⁷Zn, in mb (Pyykkö, Mol. Phys. 116, 1328, 2018), the last good to 8%. The cores are frozen, so their polarisation is left out. The atoms described are any H, any hydroxyl's O, the nearest metal to any H on metal and, where electrons are trapped, the nearby metal or pair of metals whose spheres gain most s electrons in r²SCAN. Beside an H, those must also match the metals that hold the electrons in our DFT code. If that leaves no O or no metal, the most changed one is added, which is that within 4 Å whose 1s level the defect moves most, up or down. In, Ga and Zn count as bonded to O within 2.65, 2.35 and 2.5 Å, and to H within 2.45, 2.2 and 2.25, and H to O within 1.3.", "film's_making": "The film is modelled by 8 cubic, periodic and stoichiometric cells of 168 atoms, with no surface and no hydrogen of their own. A learned potential cooled each from a melt, at 10 K/ps from 1,900 to 700 K, at no pressure. r²SCAN relaxed the cells to zero pressure, though a cube keeps a shear stress of about 1 GPa, and aged them: it put a vacancy (neutral, and +2) or a proton at each O, or a hydride beside each metal atom, relaxed, undid that and relaxed again, and kept any form that was over 0.04 eV lower with no O–O or metal–metal bond. A wider search can still find lower ones. A sputtered or ALD film isn't made so, and its structure may differ.", "known_errors": "Against PySCF's r²SCAN with all electrons in 11 small molecules, the gradients at In, Ga and Zn were on average 10 to 12% too small with the usual potentials, and 2 to 4% with semicore ones, which free the next s and p shells. With either they were about 4% too small at O, and 3% too large at H. In four cells of amorphous InGaZnO₄, semicore potentials raised In's by 10%, Ga's by 9% and Zn's by 4%. No value here is corrected for that. In five defects' cells with the usual potentials, a cutoff of 600 eV or four k-points moved an element's in r²SCAN by under 1% on average. No larger cell was tried, and no second code has repeated a film.", "lab_check": "Against seven measured couplings of Zn, Ga and O in crystalline oxides and hydroxides, r²SCAN's median miss was 20%, which misses our bar of 15%, LAK's 20% and HSE06's 18%. r²SCAN's were 20 to 26% too small at three Ga, 43% at the one Zn, and up to 17% too large at three O. With semicore potentials, which we tried afterwards, its median miss was 18%. We found none at In or H, or in a film.", "series": "Quadrupole couplings: oxygen vacancies in amorphous In–Ga–Zn oxide (In:Ga:Zn = 1:3:2)", "cell": {"name": "cell 5, site 78", "atoms_with_no_defect": "In12 Ga36 Zn24 O96", "side_Å": 12.89, "film's_density_g/cm³": 5.48}, "charge": "0", "metals_about_the_vacant_site_in_the_perfect_film": "InGaZn2", "atoms_within_4_Å_of_the_defect_or_described_below,_by_their_numbers_in_this_cell,_xyz_in_Å": "the vacant site: 0.00 0.00 0.00; Ga 28: -0.63 1.25 0.45; Zn 61: -1.01 -0.89 -0.70; Zn 69: 1.26 -1.50 1.17; O 96: 0.69 2.22 -0.59; O 166: -0.04 -2.43 0.02; O 145: 2.39 0.14 1.18; In 2: 2.41 0.90 -0.78; O 88: -0.02 1.83 2.23; O 144: -0.47 -1.43 -2.59; O 155: 2.44 -1.08 -1.39; O 157: -1.87 2.53 -0.41; O 147: 0.39 -1.07 2.99; O 136: -2.99 -1.12 -0.48; Ga 35: 1.28 -1.94 -2.53; Zn 52: -1.58 -1.41 2.84; O 148: -2.86 0.01 2.28; Ga 40: 0.59 0.70 3.58; Ga 23: -0.67 3.27 -1.79; O 82: 2.53 -3.01 0.46; Zn 48: -1.48 -3.67 0.44", "nuclei": [{"nucleus": "¹⁷O of atom 145", "is": "the most changed O within 4 Å", "neighbours_(and_how_many_O_each_metal_has)": "Ga at 1.85 Å (4 O), Zn at 1.99 Å (4 O), In at 2.10 Å (5 O)", "from_the_defect_Å": 2.66, "in_the_perfect_film": "Ga at 1.82 Å (4 O), Zn at 2.04 Å (5 O), In at 2.11 Å (6 O)", "moved_from_there_Å": 0.11, "in_the_perfect_film_in_r²SCAN": {"C_Q_MHz": 5.22, "η": 0.66}, "C_Q_MHz": {"r²SCAN": 5.51, "LAK": 5.21, "HSE06": 5.67}, "η": {"r²SCAN": 0.54, "LAK": 0.56, "HSE06": 0.54}}, {"nucleus": "⁷¹Ga of atom 28", "is": "a metal with a share of the trapped electrons", "neighbours": "O at 1.94, 1.97 and 1.98 Å; nearest metal Zn at 2.46 Å", "from_the_defect_Å": 1.47, "in_the_perfect_film": "O at 1.79, 1.86, 1.87 and 1.91 Å; nearest metal Ga at 2.97 Å", "moved_from_there_Å": 0.35, "s_electrons_gained_in_r²SCAN": 0.14, "in_the_perfect_film_in_r²SCAN": {"C_Q_MHz": 22.3, "η": 0.6}, "C_Q_MHz": {"r²SCAN": -26.1, "LAK": -27.5, "HSE06": -27.1}, "η": {"r²SCAN": 0.43, "LAK": 0.41, "HSE06": 0.43}}, {"nucleus": "⁶⁷Zn of atom 61", "is": "a metal with a share of the trapped electrons", "neighbours": "O at 1.96, 2.00 and 2.04 Å; nearest metal Ga at 2.46 Å", "from_the_defect_Å": 1.52, "in_the_perfect_film": "O at 1.93, 1.94, 1.94 and 1.94 Å; nearest metal Zn at 2.92 Å", "moved_from_there_Å": 0.47, "s_electrons_gained_in_r²SCAN": 0.05, "in_the_perfect_film_in_r²SCAN": {"C_Q_MHz": 11.7, "η": 0.59}, "C_Q_MHz": {"r²SCAN": -12.8, "LAK": -13.3, "HSE06": -13.4}, "η": {"r²SCAN": 0.93, "LAK": 0.94, "HSE06": 0.93}}], "other_atoms_within_4_Å": {"columns": "the atom (and its neighbours), its distance from the defect in Å, C_Q in MHz in the perfect film in r²SCAN, the same here in r²SCAN, LAK and HSE06, and η here in r²SCAN", "rows": ["Zn 69 (4 O, was 5 O) 2.28 -18.3 27.3 27.9 27.4 0.71", "O 96 (In2Ga2) 2.39 -0.74 1.91 1.69 2.04 0.79", "O 166 (Zn4) 2.43 1.87 2.81 2.65 2.91 0.84", "In 2 (5 O, was 6 O) 2.69 214 311 308 325 0.53", "O 88 (Ga3) 2.89 6.18 6.12 5.70 6.32 0.26", "O 144 (InGaZn) 2.99 5.56 6.12 5.61 6.37 0.18", "O 155 (InGa2) 3.01 5.41 5.52 5.22 5.69 0.39", "O 157 (Ga2Zn2) 3.17 -2.74 -2.20 -2.23 2.32 0.99", "O 147 (GaZn3) 3.20 2.79 2.62 2.52 2.69 0.55", "O 136 (Ga2Zn) 3.23 4.87 4.39 4.13 4.57 0.49", "Ga 35 (4 O) 3.44 16.5 16.1 16.3 16.7 0.96", "Zn 52 (4 O) 3.54 18.6 18.6 18.8 18.8 0.62", "O 148 (Ga2Zn) 3.66 3.76 4.39 4.09 4.57 0.18", "Ga 40 (4 O) 3.70 7.6 -9.2 -9.2 -9.5 0.88", "Ga 23 (5 O) 3.79 11.8 -8.5 -8.6 -9.0 0.79", "O 82 (Ga2Zn2) 3.96 -1.63 1.35 1.33 1.36 0.82", "Zn 48 (4 O) 3.98 30.1 31.2 31.8 31.8 0.35"]}, "run_times": ["r²SCAN ground state, with core levels and field gradients, in VASP, 2 runs (167 to 168 atoms): 504 to 796 s each on 16 vCPUs (Intel Xeon).", "LAK ground state, with core levels and field gradients, in VASP (167 atoms): 1,401 s on 16 vCPUs (AMD EPYC).", "HSE06 ground state, with core levels and field gradients, in VASP (167 atoms): 4,213 s on 16 vCPUs (AMD EPYC)."]}